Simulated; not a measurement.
{"formula": "Ba2SrRhO6", "space_group": "C2/m", "property": "altermagnetism and spin splitting", "method": {"name": "r²SCAN", "program": "dft", "known_error": "Its classing of a given order agreed with a second analysis for all 137 antiferromagnets in our tests, so it is as sure as the calculated order and structure."}, "notes": ["These values belong to the calculated collinear order, which may well not be the real one, and another order would have others.", "The remaining notes are on the crystal's structure and ground state.", "r²SCAN can choose the wrong magnetic order, or give one to a crystal that really has none."], "caution": "Some of these results are doubtful; see the notes after them.", "values": {"is_altermagnet": false, "largest_spin_moment_within_a_sphere_μB": 1.28, "best_other_order_less_best_altermagnet_meV_per_magnetic_atom": -0.7}, "structure": {"cell": {"a": 10.387, "b": 5.984, "c": 6.109, "beta": 125.04}, "sites": [["Ba", "4i", 0.2468, 0, 0.7417], ["Sr", "2a", 0, 0, 0], ["Rh", "2d", 0, 0.5, 0.5], ["O", "4i", 0.2793, 0, 0.2175], ["O", "8j", 0.0343, 0.2732, 0.3149]], "relaxed_in": "r²SCAN", "starting_structure": "a calculated one from the Alexandria database"}, "ground_state": {"method": "r²SCAN", "program": "dft", "energy_above_hull_meV_per_atom": 0, "magnetic_order": "antiferromagnetic"}, "notes_on_the_results": {"notes": ["In the calculated order, spins are opposed in 2/3 of the Rh–Rh pairs at 5.99 Å and in half at 6.07 Å. The real crystal's pattern can be another.", "It isn't an altermagnet, since a translation takes one spin's atoms to the other's, which makes the two spins' bands the same at every k-point. Of the orders that were searched, the best altermagnet lies within 1 meV per Rh of it, which is too close to rank. That compares the best order of each sort on the structure and k-points of the search's rougher runs, and so leaves out what each gains by relaxing. The two oppose about the same shares of the near pairs of spins, so a list of orders by those shares may show them as one.", "The remaining notes are on the crystal's structure and ground state.", "The crystal's relaxation began in space group P2_1/c with 20 atoms in the primitive cell, and ended within 0.03 Å of the higher symmetry of space group C2/m.", "In its magnetic order, a distortion shifts atoms by up to 0.01 Å, which is averaged out in the structure that is given.", "Without a U, the gap in r²SCAN of a compound with moments on an open d shell can be several times too narrow.", "The ground state leaves out spin–orbit coupling, which is strong on Rh, and can change or remove the moments, and with them the order and any gap."]}}